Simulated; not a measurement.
{"formula": "Ba3Mn2O6", "space_group": "I4/mmm", "property": "lattice thermal conductivity", "of": {"temperature_K": 600}, "method": {"name": "the phonons' Boltzmann equation with three-phonon, four-phonon and isotope scattering but none by electrons or spins, and wave-like tunnelling between branches, on forces from r²SCAN+U", "program": "The DFT code, phono3py 4.13 and FourPhonon 1.3, with our own scripts for the force constants", "known_error": "In our tests near 300 K, some in PBEsol, crystals that were too anharmonic for this method or had imaginary modes came out at 0.3 to 4 times the measured value."}, "notes": ["The crystal is taken as perfectly ordered, and any mixing of its elements on one kind of site, as in a solid solution, would usually lower the conductivity, and greatly if their masses differ widely.", "An element's sites are numbered in the order in which the structure lists them.", "The supercells' electrons are smeared by 0.2 eV, which weakens any anomaly that comes from the Fermi surface.", "Wavevectors q are in the reciprocal axes of the conventional cell.", "The remaining notes are on the crystal's structure and ground state.", "r²SCAN+U can choose the wrong magnetic order, or give one to a crystal that really has none."], "caution": "Some of these results are doubtful; see the notes after them.", "values": {"conductivity_W_per_m_K": null}, "structure": {"cell": {"a": 3.948, "c": 21.745}, "sites": [["Ba", "2a", 0, 0, 0], ["Ba", "4e", 0, 0, 0.1831], ["Mn", "4e", 0, 0, 0.3995], ["O", "4e", 0, 0, 0.3084], ["O", "8g", 0, 0.5, 0.0872]], "relaxed_in": "r²SCAN+U (U = 1.7 eV on Mn)", "starting_structure": "a calculated one from the Alexandria database"}, "ground_state": {"method": "r²SCAN+U", "program": "dft", "energy_above_hull_meV_per_atom": 56, "magnetic_order": "antiferromagnetic", "kind_of_order_is_decided_in_this_method": false}, "notes_on_the_results": {"notes": ["The conductivity isn't settled, since at 600 K the calculated widths of its phonons are on average 8.2% of their frequencies, and we trust this perturbation theory only up to 8%. The fitted force constants give no imaginary phonon.", "The solution itself came to 2.06 W/(m K), as a mean over directions. That and the figures below may be far off, and count as no values. In our tests, crystals that were too anharmonic mostly came out at 0.4 to 0.9 times their measured conductivities, but CuI at 4 times. The force constants were fitted to the forces in 42 randomly displaced supercells, without the long-range forces of Born charges, which need a gap.", "By direction, the solution came to 2.27 W/(m K) in the plane of a and b, and 1.62 along c.", "The forces are those of the antiferromagnetic state that was calculated, at 0 K. Heat that the spins carry is left out, and so is their scattering of phonons. That scattering would lower the lattice's part, above all where the spins are disordered. In r²SCAN+U the crystal has no gap, or one of under 0.1 eV. Heat that electrons carry, which is most of a good metal's, is left out, and so is their scattering of phonons. In our test, InAs, InSb and black phosphorus, whose calculated gaps are under 0.1 eV, came within 13% of their measured conductivities. Cu, TiC and θ-TaN came within 15% of the lattice's part in published calculations that have that scattering, but W was 4 times as high. Al was about 2 to 3.5 times as high as published even without it. TiN, HfN, TaC and NbC, which were checked for their high values, were 4 to 9 times as high as published lattice parts.", "The heat capacity is 2.60 MJ/(m³ K). In displacements as large as classical thermal motion's, the cubic forces are 26% of the harmonic ones. The strongest bonds set that figure, which says little of a loosely held atom. Over all the modes, most of which carry little heat, the phonons' widths are on average 8.2% of their frequencies. Four-phonon collisions make 9% of the scattering of those that carry the heat.", "Half of the heat is carried by phonons below 62 cm⁻¹, and nine tenths below 271, in a spectrum that reaches 514. Half is carried by free paths of over 9.0 nm, in modes that hold 0.95% of the heat capacity. Half is carried by phonons that are faster than 2.7 km/s, and half by those that live longer than 3.0 ps. These medians follow whichever modes still carry the heat, so more scattering can raise them.", "By frequency, in steps of 50 cm⁻¹ from zero, the shares of the heat are 41, 31, 7, 3, 6, 4 and 3%, with 5% above 350. By branch, counted from the lowest at each wavevector, the first 6 carry 19, 30, 14, 4, 5 and 2%, and the other 27 together 26%.", "These are the 8 modes with the largest shares of the heat on this mesh of 726 wavevectors, each with its number of equivalent wavevectors, its frequency, speed and lifetime, and their joint share: branch 2 at q = (1/11, 0, 1/3), ×8, 32 cm⁻¹, 3.4 km/s, 14 ps, 4.8%; branch 2 at q = (1/11, 0, 0), ×4, 29 cm⁻¹, 3.6 km/s, 16 ps, 3.8%; branch 1 at q = (1/11, 0, 0), ×4, 22 cm⁻¹, 2.9 km/s, 23 ps, 3.4%; branch 3 at q = (0, 0, 1/3), ×2, 27 cm⁻¹, 5.1 km/s, 24 ps, 3.1%; branch 1 at q = (0, 0, 1/3), ×2, 14 cm⁻¹, 2.8 km/s, 76 ps, 2.9%; branch 2 at q = (0, 0, 1/3), ×2, 14 cm⁻¹, 2.8 km/s, 76 ps, 2.9%; branch 2 at q = (1/11, 0, 2/3), ×8, 40 cm⁻¹, 3.1 km/s, 15 ps, 2.9%; branch 3 at q = (1/11, 0, 1/3), ×8, 47 cm⁻¹, 4.8 km/s, 4.1 ps, 2.7%. The modes nearest Γ also stand for the longer waves that the mesh misses, so their shares, and those of the lowest frequencies, depend on the mesh.", "It would be 9% higher without four-phonon scattering, the same with one isotope of each element, and the same by relaxation times, which treat every collision as resisting the flow. Tunnelling between modes gives 22% of it, or 0.45 W/(m K), which is left out of the shares of the heat above. Our own correction for the longest sound waves, which phono3py's mesh samples poorly, gives 8% of the conductivity. In grains of 100 nm, whose walls scatter every phonon, it is 1.76 W/(m K), or 85% as much. That includes 0.45 W/(m K) of tunnelling, which was calculated again with the walls' scattering added to the modes' widths. Of the heat in those grains, tunnelling aside, half is carried below 72 cm⁻¹ and nine tenths below 298, and the lowest three branches carry 55%. With tunnelling, the conductivity within such a grain is 2.03 W/(m K) along a, 2.03 along b and 1.23 along c. Tunnelling isn't calculated again for the mean values without four-phonon scattering and with one isotope of each element, but is held at 0.45 W/(m K).", "By the fitted force constants, the lowest optical mode at Γ is 70 cm⁻¹, moving the atoms mostly perpendicular to c, with 71% of its kinetic energy on Ba (71% on Ba2), 17% on Mn and 12% on O; and the lowest mode of the waves that double the cell, at the zone-boundary point q = (0, 0, 1), is 38 cm⁻¹, moving the atoms mostly perpendicular to c, with 65% of its kinetic energy on Ba (35% on Ba1 and 30% on Ba2), 19% on Mn and 16% on O (12% on O2). Under 40 cm⁻¹ the fit can be off by tens of cm⁻¹, and can hide a weak instability. A mode can be low because its atoms are heavy, so these shares needn't show which atom is held most loosely.", "At 600 K its phonons are strongly damped. Heat then also shifts their frequencies, which is left out, and can change the value by a third or more.", "A separate calculation of its harmonic spectrum, by frozen waves, found no imaginary mode at its own wavevectors.", "The remaining notes are on the crystal's structure and ground state.", "The Mn ions lie on a symmetry axis and, by a rough count from the net moment, may have their d level partly filled, and no run started from a Jahn–Teller distortion that alternates from ion to ion. So r²SCAN+U could have missed a gap that needs such a distortion, or an order of the orbitals or charges.", "The crystal comes out as a metal with its U, which suits insulators: a U favours moments, and an order of charges or orbitals that would open a gap can be missed."]}, "run_times": {"this_property": ["Drawing of randomly displaced supercells: 2 s on 4 vCPUs (Intel Xeon).", "r²SCAN+U single point, 46 runs (spin-polarised): from 76 s (66 atoms, 30 k-points) to 10 min (110 atoms, 32 k-points) on 16 vCPUs, summing to 3.4 h.", "phono3py and FourPhonon, phonon Boltzmann transport with three-phonon scattering and randomly sampled four-phonon processes, after a fit of force constants to given forces (11 atoms, 726 three-phonon q-points): 3.2 min on 16 vCPUs (AMD EPYC).", "Together these used 56 vCPU-hours."]}}